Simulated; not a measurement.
{"material": "amorphous SiO₂/largely crystalline HfO₂ with an oxide layer of 50% Hg and 50% La", "family": "dipole layers between amorphous silica and largely crystalline hafnia", "design": {"dopant": "La", "codopant": "Hg", "share": 50}, "added_cations_1e14_per_cm2": {"Hg": 3.63, "La": 3.63}, "method": "Learned potentials made this structure. NEP89 quenched the two films, and PET-MAD relaxed them, and then, with every mass set to 25 u, melted the middle of the stack at 5000 K, held it at 3200 K for 4.5 ps, cooled it to 1400 K in 9 ps and then to 100 K, and relaxed it. r²SCAN at 500 eV (PAW, Γ point, dipole correction) then relaxed it for up to 12 steps, towards 0.12 eV/Å. Atoms tagged 0 stayed where the potentials put them, and those tagged 2 moved as one body. The undoped stacks' and crystalline oxides' values were calculated beforehand in the DFT code, with the same PAW files. A threshold shift is the vacuum step of a blank, which is the same stack with a layer of HfO₂, less this stack's.", "check_against_measurements": "This method missed its check: for six elements, differences between mean shifts were 0.32 V off, where 0.25 was allowed and predicting no change gives 0.44. That supports a large change's direction, and not its size. The other quantities are unchecked. No measured shift was compared for Hg.", "limits": "There is no silicon channel, gate metal or fixed charge, and the layer was put at the interface by hand. The potentials have no explicit long-range electrostatics. PET-MAD's energies favour large dipoles more than r²SCAN's do, so it probably exaggerates differences between layers. The slab's free faces can set its gap. The melt's height is fixed by an assumed volume for each oxide, which the added thickness mostly repeats.", "note": "This is one small glass. Its step scatters from glass to glass by 0.6 to 1.2 V, depending on the layer, so only the mean of many is a prediction. A state's shares are as the DFT code divides it among the atoms, and another division would give other shares.", "zero_of_the_shifts": "The blank only adds HfO₂ to HfO₂, which should shift nothing, yet its vacuum step lies 0.26 ± 0.05 V from that of the stack with no layer, for an unknown cause. So the zero of these shifts is unsure by about that much, and those from the blank were mostly more negative than the measured ones.", "left_out_of_the_mean_because": "the gap was under 0.2 eV", "r2SCAN": {"vacuum_step_hafnia_less_silica_eV": -0.303, "slab_gap_eV": 0.1, "highest_filled_state_shares": {"Si": 0.01, "O": 0.94, "Hf": 0.04, "Hg": 0.01, "La": 0.0}, "lowest_empty_state_shares": {"Si": 0.02, "O": 0.44, "Hf": 0.0, "Hg": 0.53, "La": 0.01}, "threshold_shift_V": -1.61, "largest_force_left_eV_per_angstrom": 2.122, "dopants": {"Hg": {"effective_coordination_number": 2.53, "oxygen_bond_angstrom": 2.114, "share_of_its_oxygens_on_Si": 0.55, "share_of_its_oxygens_on_Hf": 0.36}, "La": {"effective_coordination_number": 5.94, "oxygen_bond_angstrom": 2.454, "share_of_its_oxygens_on_Si": 0.55, "share_of_its_oxygens_on_Hf": 0.45}}, "Si_O_Si_bridges": 41, "oxygens_on_one_Si": 14, "O_O_bonds": 0}, "structure_from_the_learned_potentials": {"cell_angstrom": [10.5, 10.5, 29.0], "elements": "Si Si O O O O Si Si O Si Si Si O O Si O O O O O Si Si Si O Si Si O O Si Si O Si O O O O O Si Si O O O O O O O O O O O Si O Si O O O Si O O O Si O O O O O O O O Si Si O O O O O O O O Hf Hf O Hf Hf O O Hf O O Hf Hf O O O Hf O O O O O O O Hf O O Hf Hf Hf Hf O O Hf Hf O O O Hf Hf O O O O O O Hf O O Hf Hf O O O O Hf O O Hf O O O Hf O Hf O O Hg O O O Hg O Hg Hg O O O La La O O La La", "tags": "010100010111011111010101011000001110111100011011101101011010000110011010122222112222222112211212121211111112222112212221112122121212211111221111111111111111111111", "positions_angstrom": [[0.085, 1.847, 6.145], [1.011, 8.079, 9.139], [5.733, 1.923, 8.807], [2.064, 5.093, 16.291], [9.48, 2.924, 5.514], [9.494, 8.159, 6.085], [8.336, 3.964, 6.14], [1.032, 8.762, 12.169], [6.788, 7.422, 5.855], [3.759, 4.464, 11.059], [6.828, 1.211, 9.762], [3.761, 9.365, 13.11], [6.843, 3.628, 5.566], [1.534, 4.812, 13.69], [4.901, 7.338, 11.058], [4.074, 3.692, 12.415], [9.541, 5.933, 16.223], [0.397, 0.908, 17.993], [8.656, 5.58, 6.036], [10.128, 9.25, 12.768], [0.212, 9.227, 6.436], [9.134, 4.535, 11.057], [4.4, 2.756, 8.412], [6.447, 1.668, 11.272], [8.275, 7.118, 6.517], [8.844, 7.034, 9.547], [1.178, 8.838, 10.545], [4.267, 8.167, 5.073], [3.259, 9.254, 5.824], [3.869, 7.798, 8.192], [1.657, 8.867, 5.712], [5.261, 3.991, 5.827], [4.786, 5.738, 10.888], [8.298, 5.685, 10.229], [1.328, 7.242, 12.647], [4.216, 2.88, 5.202], [6.417, 7.795, 11.318], [1.461, 3.603, 16.641], [6.617, 5.495, 15.839], [3.77, 3.468, 9.729], [1.594, 2.156, 5.596], [10.28, 0.24, 5.949], [2.362, 7.375, 8.62], [4.603, 8.01, 9.598], [2.193, 9.752, 12.762], [8.092, 7.309, 8.137], [6.779, 10.072, 9.784], [4.748, 10.419, 12.358], [8.324, 1.592, 9.241], [3.715, 9.208, 7.394], [7.327, 9.075, 10.965], [8.692, 8.378, 10.448], [5.203, 6.975, 5.752], [7.377, 9.995, 12.318], [8.313, 3.641, 7.721], [6.29, 1.301, 13.969], [6.19, 0.668, 12.535], [0.012, 2.103, 7.746], [10.428, 6.884, 9.241], [4.516, 6.73, 7.192], [3.172, 1.799, 5.873], [5.078, 5.465, 5.127], [3.427, 1.845, 7.484], [2.292, 5.195, 11.128], [9.841, 3.606, 9.878], [3.462, 0.288, 5.316], [4.916, 3.97, 7.439], [4.04, 7.929, 12.321], [3.76, 9.492, 14.719], [9.313, 2.744, 8.614], [1.306, 5.634, 12.345], [0.502, 9.185, 8.054], [8.613, 7.908, 18.306], [4.367, 4.241, 22.114], [1.891, 2.486, 23.872], [4.7, 5.99, 23.926], [9.95, 2.483, 23.926], [1.891, 5.988, 23.872], [1.997, 2.528, 15.53], [9.211, 5.882, 18.164], [3.257, 9.487, 22.399], [7.14, 9.489, 23.87], [5.845, 7.736, 23.5], [0.593, 4.233, 23.501], [4.367, 0.738, 22.115], [1.84, 7.738, 21.913], [0.592, 7.734, 23.5], [5.832, 8.196, 18.046], [6.95, 5.989, 17.37], [0.596, 0.734, 23.501], [8.508, 9.486, 22.398], [9.098, 2.037, 14.751], [5.8, 9.547, 20.225], [9.62, 0.735, 22.114], [4.34, 2.405, 18.344], [7.09, 7.734, 21.913], [5.73, 6.292, 19.825], [1.891, 9.486, 23.872], [8.322, 9.605, 20.221], [7.141, 5.989, 23.873], [4.703, 2.492, 16.407], [3.058, 9.516, 20.276], [6.695, 4.38, 19.754], [8.361, 0.957, 18.237], [3.078, 0.52, 18.13], [1.829, 7.732, 19.714], [1.752, 4.073, 19.86], [3.256, 5.99, 22.399], [5.842, 0.737, 23.501], [4.699, 9.487, 23.925], [7.138, 2.486, 23.87], [4.493, 9.537, 18.754], [9.61, 9.704, 17.964], [9.95, 5.984, 23.923], [1.84, 4.237, 21.916], [3.311, 7.785, 18.25], [8.506, 2.484, 22.4], [8.507, 5.985, 22.398], [4.697, 2.49, 23.927], [7.081, 4.003, 15.452], [3.096, 2.422, 20.244], [0.493, 6.87, 18.646], [9.617, 4.233, 22.115], [5.825, 2.51, 19.86], [3.257, 2.489, 22.398], [7.09, 0.736, 21.914], [10.452, 4.513, 19.207], [5.842, 4.238, 23.502], [9.641, 2.603, 18.69], [7.087, 4.238, 21.916], [8.079, 3.98, 18.337], [1.84, 0.739, 21.914], [9.618, 7.736, 22.111], [7.127, 7.884, 19.737], [7.286, 6.414, 14.66], [2.706, 5.889, 20.242], [7.022, 0.802, 19.81], [4.922, 4.378, 18.514], [4.368, 7.739, 22.112], [9.95, 9.484, 23.925], [1.644, 0.665, 19.68], [0.548, 2.308, 20.14], [4.867, 6.354, 17.954], [8.205, 6.022, 20.196], [4.97, 5.727, 15.927], [7.911, 8.174, 15.41], [0.582, 9.422, 19.576], [5.641, 0.661, 18.181], [8.424, 9.91, 16.22], [9.606, 0.46, 13.679], [0.596, 9.055, 16.556], [1.346, 1.683, 11.067], [1.123, 7.021, 16.233], [10.382, 3.394, 16.853], [8.326, 2.42, 20.351], [2.321, 3.285, 18.031], [3.735, 3.988, 14.616], [7.024, 1.64, 16.021], [10.28, 5.38, 11.861], [8.399, 3.776, 12.228], [9.289, 4.299, 14.346], [2.122, 0.194, 15.915]]}, "structure_after_r2SCAN": {"cell_angstrom": [10.5, 10.5, 29.0], "elements": "Si Si O O O O Si Si O Si Si Si O O Si O O O O O Si Si Si O Si Si O O Si Si O Si O O O O O Si Si O O O O O O O O O O O Si O Si O O O Si O O O Si O O O O O O O O Si Si O O O O O O O O Hf Hf O Hf Hf O O Hf O O Hf Hf O O O Hf O O O O O O O Hf O O Hf Hf Hf Hf O O Hf Hf O O O Hf Hf O O O O O O Hf O O Hf Hf O O O O Hf O O Hf O O O Hf O Hf O O Hg O O O Hg O Hg Hg O O O La La O O La La", "tags": "010100010111011111010101011000001110111100011011101101011010000110011010122222112222222112211212121211111112222112212221112122121212211111221111111111111111111111", "positions_angstrom": [[0.085, 1.847, 6.145], [1.044, 8.102, 9.127], [5.733, 1.923, 8.807], [2.88, 4.733, 15.827], [9.48, 2.924, 5.514], [9.494, 8.159, 6.085], [8.336, 3.964, 6.14], [1.349, 8.605, 12.139], [6.788, 7.422, 5.855], [3.855, 4.407, 10.978], [6.856, 1.206, 9.698], [4.11, 9.171, 13.032], [6.843, 3.628, 5.566], [1.581, 4.539, 13.474], [5.1, 7.204, 10.953], [4.057, 3.497, 12.285], [10.238, 5.697, 15.941], [1.166, 0.503, 17.702], [8.656, 5.58, 6.036], [10.453, 9.07, 12.763], [0.212, 9.227, 6.436], [9.169, 4.57, 10.998], [4.4, 2.756, 8.412], [6.536, 1.678, 11.217], [8.275, 7.118, 6.517], [8.905, 7.058, 9.501], [1.369, 8.82, 10.544], [4.267, 8.167, 5.073], [3.259, 9.254, 5.824], [3.869, 7.798, 8.192], [1.657, 8.867, 5.712], [5.261, 3.991, 5.827], [4.994, 5.581, 10.894], [8.346, 5.728, 10.206], [1.611, 7.094, 12.643], [4.216, 2.88, 5.202], [6.59, 7.743, 11.201], [2.267, 3.301, 16.265], [7.224, 5.216, 15.898], [3.734, 3.424, 9.699], [1.594, 2.156, 5.596], [10.28, 0.24, 5.949], [2.362, 7.375, 8.62], [4.661, 7.911, 9.576], [2.502, 9.579, 12.826], [8.092, 7.309, 8.137], [6.798, 10.065, 9.739], [4.949, 10.363, 12.309], [8.361, 1.573, 9.233], [3.715, 9.208, 7.394], [7.44, 9.078, 10.872], [8.828, 8.428, 10.383], [5.203, 6.975, 5.752], [7.54, 9.984, 12.238], [8.313, 3.641, 7.721], [6.509, 1.408, 13.831], [6.376, 0.647, 12.448], [0.012, 2.103, 7.746], [10.486, 6.888, 9.239], [4.516, 6.73, 7.192], [3.172, 1.799, 5.873], [5.078, 5.465, 5.127], [3.427, 1.845, 7.484], [2.44, 5.203, 11.008], [9.88, 3.602, 9.867], [3.462, 0.288, 5.316], [4.916, 3.97, 7.439], [4.279, 7.758, 12.246], [4.345, 9.122, 14.609], [9.313, 2.744, 8.614], [1.43, 5.543, 12.219], [0.502, 9.185, 8.054], [9.314, 7.516, 17.935], [5.218, 3.81, 21.783], [2.741, 2.055, 23.541], [5.55, 5.56, 23.595], [10.8, 2.053, 23.595], [2.741, 5.557, 23.541], [2.821, 2.195, 15.116], [9.986, 5.47, 17.887], [4.107, 9.057, 22.068], [7.99, 9.058, 23.539], [6.695, 7.306, 23.169], [1.444, 3.802, 23.17], [5.218, 0.308, 21.784], [2.69, 7.308, 21.582], [1.443, 7.303, 23.169], [6.488, 7.679, 17.81], [7.675, 5.516, 17.415], [1.446, 0.303, 23.17], [9.358, 9.056, 22.068], [9.613, 1.894, 14.544], [6.618, 9.117, 19.912], [10.47, 0.304, 21.783], [5.127, 1.961, 18.18], [7.94, 7.303, 21.582], [6.476, 5.849, 19.696], [2.741, 9.055, 23.541], [9.144, 9.166, 19.845], [7.992, 5.558, 23.542], [5.416, 2.057, 16.227], [3.843, 9.106, 19.98], [7.509, 3.98, 19.427], [9.132, 0.546, 17.909], [3.849, 0.138, 17.903], [2.557, 7.351, 19.433], [2.553, 3.659, 19.528], [4.106, 5.559, 22.068], [6.693, 0.306, 23.17], [5.549, 9.056, 23.594], [7.988, 2.055, 23.54], [5.272, 9.127, 18.482], [10.336, 9.267, 17.756], [10.801, 5.554, 23.592], [2.69, 3.806, 21.585], [3.955, 7.472, 17.96], [9.357, 2.053, 22.069], [9.357, 5.554, 22.067], [5.547, 2.06, 23.596], [7.531, 3.716, 15.415], [3.884, 2.009, 19.926], [1.212, 6.482, 18.396], [10.468, 3.802, 21.784], [6.678, 2.078, 19.57], [4.107, 2.058, 22.068], [7.94, 0.305, 21.583], [11.284, 4.088, 18.816], [6.692, 3.807, 23.171], [10.46, 2.179, 18.376], [7.937, 3.808, 21.585], [8.897, 3.485, 17.989], [2.69, 0.308, 21.583], [10.468, 7.305, 21.78], [7.87, 7.422, 19.413], [7.831, 6.108, 14.674], [3.604, 5.477, 19.748], [7.849, 0.367, 19.512], [5.658, 3.919, 18.316], [5.219, 7.308, 21.781], [10.8, 9.054, 23.594], [2.432, 0.254, 19.439], [1.371, 1.925, 19.83], [5.372, 5.911, 17.996], [9.017, 5.591, 19.848], [5.604, 5.409, 15.973], [8.599, 7.893, 15.159], [1.345, 9.034, 19.283], [6.436, 0.231, 17.884], [9.174, 9.662, 15.841], [10.124, 0.282, 13.623], [1.262, 8.619, 16.315], [2.034, 2.367, 12.952], [1.956, 6.647, 15.953], [11.195, 3.055, 16.444], [9.19, 1.959, 20.02], [3.091, 2.918, 17.649], [4.947, 3.427, 14.46], [7.666, 1.218, 15.894], [10.388, 5.391, 11.754], [8.421, 3.854, 12.186], [9.681, 4.194, 14.162], [2.768, -0.215, 15.832]]}, "run_times": ["melt and quench of 2 cells with the learned potential PET-MAD, 64 runs (162 atoms): 2,483 to 5,645 s each on 4 vCPUs (AMD EPYC, Intel Xeon).", "r²SCAN relaxation, 117 runs (162 atoms): 129 to 1,489 s each on 16 vCPUs (AMD EPYC, Intel Xeon).", "HSE06 single point, 3 runs (162 atoms): 426 to 849 s each on 16 vCPUs (AMD EPYC, Intel Xeon)."]}